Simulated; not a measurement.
{"material": "amorphous Nb₀.₈Ti₀.₂O₂.₄ on 4H-SiC", "family": "amorphous insulators on GaN and silicon carbide", "design": {"channel": "4H-SiC", "host": "Nb", "guest": "Ti", "share": 0.2, "nitrogen": 0}, "what": "one cell of amorphous Nb₀.₈Ti₀.₂O₂.₄", "formula": "Nb24Ti6O72", "method": "Quenched from the melt with the learned potential PET-MAD, which also gave the vibrations, and relaxed with its cell in r²SCAN (our DFT code). The gap with vibrations is from one snapshot, so its difference from the gap at rest is noisy. A gap is at Γ. It passes over one filled level for every 20 anions, and up to as many empty ones that are spread over fewer than ten atoms. Our DFT code is version 0.2.0, and VASP is version 6.6.1, in our patched build r10. PET-MAD gives forces in two ways, as the gradient of its energy and by a quicker direct prediction, which needn't agree with it. This cell was quenched with the gradient, and the glasses in the method's own check against measurements with the direct forces. The optical permittivity is from r²SCAN in VASP.", "check_against_measurements": {"summary": "Barriers for holes were compared with 18 photoemission values from three groups, mostly of simple oxides on GaN. A change of insulator within one group's values was 0.63 eV off, against 1.03 eV for predicting no change, but among the metal oxides alone it was hardly better than predicting no change. Barriers for electrons failed the same check (1.6 eV off, no better than no change), and oxynitrides, the interface's own dipole and the other properties are unchecked.", "properties": {"barrier for holes": {"bar": "missed, with an error in a change of 0.63 eV, where 0.5 was allowed and predicting no change gives 1.03", "least_change_taken_as_resolved": "0.65 eV"}}, "failed": {"barrier for electrons": "an error in a change of 1.63 eV, against a bar of 0.50 and 1.60 for predicting no change"}}, "known_limit": "Against 12 measured cases on GaN and SiC, ten of this method's conduction edges were within about 0.8 eV, as often high as low. MgO's was about 3 eV too low, and that of an oxide of Al and Ti 1.5 eV too high. So a change in the barrier for electrons between insulators was no better than predicting none.", "caveats": ["By our own rule, a cell is partly crystallised if its cations' strongest Bragg peak is over half a perfect crystal's. Glassy ones have 0.15 to 0.4 of it, and some lie between.", "The hybrid's gaps of these glasses can miss those of real films by about 2 eV either way. Silica's is 9.9 eV against a measured 8.9 (Afanas'ev and Stesmans, 2000), and MgO's barriers on GaN are 2.3 eV for holes and 0.1 for electrons, against a measured 1.2 and 2.8 (Supardan and colleagues, 2019)."], "quench_ps": 13.8, "partly_crystallised": false, "density_g_cm3": 3.673, "optical_permittivity_zz": 4.12, "gap_ev": {"r2scan": 3.568, "hse06": 4.63, "dielectric_dependent_pbe0": 5.328, "dielectric_dependent_pbe0_with_vibrations": 4.885}, "cations": {"Nb": {"anions_around": 5.375, "median_bond_angstrom": 1.93}, "Ti": {"anions_around": 5.0, "median_bond_angstrom": 1.885}}, "largest_force_left_ev_angstrom": 0.048, "structure_from_learned_potential": {"lattice_angstrom": [[11.865, 0.0, 0.0], [0.0, 11.865, 0.0], [0.0, 0.0, 11.865]], "sites_fractional": [["Nb", 0.6058, 0.0706, 0.2772], ["Nb", 0.7037, 0.2107, 0.5361], ["O", 0.569, 0.2247, 0.2458], ["O", 0.0285, 0.3599, 0.6606], ["Ti", 0.0444, 0.4025, 0.2722], ["O", 0.7392, 0.3418, 0.8109], ["O", 0.9851, 0.3203, 0.3958], ["Nb", 0.8825, 0.6704, 0.8553], ["O", 0.5763, 0.5588, 0.5573], ["O", 0.5287, 0.676, 0.7631], ["Nb", 0.9675, 0.3266, 0.0378], ["O", 0.5811, 0.0777, 0.089], ["O", 0.1881, 0.431, 0.2974], ["O", 0.2119, 0.743, 0.7115], ["Ti", 0.602, 0.3147, 0.8765], ["Nb", 0.8777, 0.7837, 0.577], ["O", 0.762, 0.6369, 0.177], ["O", 0.2501, 0.0211, 0.341], ["O", 0.1817, 0.8638, 0.1882], ["O", 0.0072, 0.1798, 0.9856], ["Nb", 0.6001, 0.7259, 0.6251], ["O", 0.9678, 0.5374, 0.3058], ["O", 0.8524, 0.7833, 0.7561], ["O", 0.6451, 0.865, 0.6829], ["O", 0.0071, 0.2543, 0.2009], ["O", 0.8629, 0.1536, 0.4719], ["O", 0.5285, 0.6198, 0.3426], ["O", 0.4663, 0.0038, 0.2818], ["Nb", 0.4117, 0.7126, 0.3905], ["O", 0.5144, 0.7768, 0.5051], ["Ti", 0.9574, 0.0369, 0.9672], ["Nb", 0.8794, 0.3916, 0.7478], ["O", 0.8412, 0.2936, 0.6172], ["Nb", 0.4272, 0.1928, 0.6879], ["Ti", 0.1899, 0.6531, 0.8292], ["O", 0.7507, 0.5665, 0.3945], ["O", 0.2304, 0.4306, 0.5521], ["O", 0.0035, 0.1215, 0.6836], ["O", 0.7475, 0.5896, 0.9117], ["Ti", 0.1891, 0.3733, 0.6988], ["Nb", 0.6837, 0.9775, 0.0464], ["O", 0.6468, 0.4398, 0.2458], ["O", 0.6831, 0.3473, 0.4597], ["O", 0.853, 0.9318, 0.5972], ["Nb", 0.8566, 0.6433, 0.3097], ["O", 0.7275, 0.1046, 0.676], ["O", 0.3189, 0.0891, 0.7593], ["O", 0.8706, 0.5433, 0.7324], ["O", 0.1629, 0.2502, 0.8091], ["O", 0.8648, 0.7611, 0.4201], ["Nb", 0.1829, 0.9121, 0.0166], ["O", 0.373, 0.1154, 0.5483], ["Nb", 0.1697, 0.8277, 0.5725], ["Nb", 0.7619, 0.9736, 0.7444], ["O", 0.5622, 0.232, 0.6047], ["O", 0.0276, 0.7434, 0.5975], ["Nb", 0.6786, 0.3138, 0.1736], ["O", 0.2973, 0.7919, 0.4959], ["O", 0.7052, 0.9648, 0.2201], ["Nb", 0.2985, 0.4291, 0.4151], ["O", 0.3144, 0.9803, 0.0795], ["O", 0.3323, 0.6089, 0.8962], ["O", 0.2066, 0.7814, 0.9461], ["O", 0.7871, 0.2021, 0.2564], ["O", 0.9538, 0.7649, 0.2268], ["O", 0.9574, 0.3841, 0.886], ["O", 0.0703, 0.1321, 0.4404], ["Nb", 0.9949, 0.2193, 0.565], ["O", 0.5236, 0.1976, 0.8212], ["Nb", 0.6038, 0.4902, 0.4225], ["O", 0.1745, 0.9754, 0.6173], ["O", 0.6334, 0.8214, 0.0512], ["O", 0.8261, 0.0498, 0.0436], ["O", 0.6775, 0.9783, 0.8818], ["O", 0.0373, 0.6506, 0.8715], ["O", 0.8237, 0.3468, 0.0886], ["O", 0.0896, 0.8537, 0.4158], ["O", 0.4563, 0.4136, 0.4102], ["O", 0.8945, 0.9969, 0.8333], ["O", 0.1328, 0.0104, 0.8875], ["Nb", 0.241, 0.1319, 0.4607], ["Nb", 0.9301, 0.1716, 0.3196], ["Nb", 0.1621, 0.1062, 0.7556], ["O", 0.311, 0.5909, 0.397], ["O", 0.6498, 0.1014, 0.43], ["O", 0.1739, 0.2104, 0.6001], ["O", 0.0499, 0.4359, 0.1099], ["O", 0.7476, 0.6867, 0.5925], ["O", 0.3806, 0.8012, 0.2678], ["O", 0.8438, 0.757, 0.9864], ["Nb", 0.0434, 0.8809, 0.2703], ["Nb", 0.4822, 0.5846, 0.8819], ["O", 0.1843, 0.5035, 0.7715], ["O", 0.2811, 0.2596, 0.3889], ["Nb", 0.7062, 0.6826, 0.0397], ["O", 0.5533, 0.615, 0.0175], ["Ti", 0.3291, 0.9454, 0.2328], ["O", 0.6105, 0.3163, 0.0277], ["O", 0.3497, 0.322, 0.7009], ["O", 0.9642, 0.021, 0.2744], ["O", 0.5119, 0.4366, 0.8452], ["O", 0.0291, 0.9344, 0.0638]]}, "structure_after_r2scan": {"lattice_angstrom": [[11.92, 0.062, -0.068], [0.062, 11.853, -0.154], [-0.068, -0.154, 11.743]], "sites_fractional": [["Nb", 0.6133, 0.0732, 0.2852], ["Nb", 0.7042, 0.2111, 0.5452], ["O", 0.5574, 0.2257, 0.2632], ["O", 0.0269, 0.3603, 0.6609], ["Ti", 0.03, 0.4039, 0.2831], ["O", 0.7385, 0.3472, 0.8134], ["O", 0.9726, 0.3184, 0.4024], ["Nb", 0.8836, 0.6793, 0.8572], ["O", 0.5792, 0.5587, 0.5549], ["O", 0.5314, 0.6837, 0.76], ["Nb", 0.9512, 0.3175, 0.0445], ["O", 0.6165, 0.1069, 0.097], ["O", 0.1768, 0.4253, 0.2966], ["O", 0.2067, 0.7402, 0.7035], ["Ti", 0.6, 0.3209, 0.8757], ["Nb", 0.8763, 0.7884, 0.575], ["O", 0.7638, 0.6381, 0.174], ["O", 0.2556, 0.0174, 0.3397], ["O", 0.1921, 0.8605, 0.1828], ["O", 0.0138, 0.1773, 0.9897], ["Nb", 0.6051, 0.726, 0.6222], ["O", 0.9666, 0.5433, 0.3314], ["O", 0.8539, 0.7904, 0.7562], ["O", 0.6514, 0.868, 0.6784], ["O", 0.9956, 0.2521, 0.2045], ["O", 0.8633, 0.1481, 0.4742], ["O", 0.5247, 0.6108, 0.3365], ["O", 0.4752, 0.0044, 0.2778], ["Nb", 0.4132, 0.7084, 0.3866], ["O", 0.5183, 0.7739, 0.5005], ["Ti", 0.9707, 0.0331, 0.9666], ["Nb", 0.8789, 0.3933, 0.7533], ["O", 0.8414, 0.2918, 0.6209], ["Nb", 0.4265, 0.1934, 0.6892], ["Ti", 0.189, 0.655, 0.8235], ["O", 0.7447, 0.5684, 0.3909], ["O", 0.2298, 0.4291, 0.5496], ["O", 0.0048, 0.1233, 0.6855], ["O", 0.745, 0.6004, 0.9068], ["Ti", 0.187, 0.3715, 0.6973], ["Nb", 0.6976, 0.9826, 0.0529], ["O", 0.6521, 0.4273, 0.2459], ["O", 0.6827, 0.345, 0.4647], ["O", 0.8588, 0.938, 0.5992], ["Nb", 0.8513, 0.6452, 0.3132], ["O", 0.7286, 0.1087, 0.6836], ["O", 0.3196, 0.0933, 0.7618], ["O", 0.8748, 0.5453, 0.7399], ["O", 0.1619, 0.2523, 0.8106], ["O", 0.8518, 0.7722, 0.4149], ["Nb", 0.1948, 0.9116, 0.015], ["O", 0.3723, 0.1166, 0.5479], ["Nb", 0.169, 0.8283, 0.5646], ["Nb", 0.765, 0.9754, 0.7463], ["O", 0.5622, 0.2341, 0.6084], ["O", 0.0247, 0.7452, 0.5854], ["Nb", 0.659, 0.2976, 0.1679], ["O", 0.2994, 0.7917, 0.494], ["O", 0.7044, 0.9578, 0.2229], ["Nb", 0.2943, 0.4292, 0.4109], ["O", 0.3256, 0.9793, 0.0787], ["O", 0.3345, 0.6071, 0.8856], ["O", 0.2194, 0.7824, 0.9392], ["O", 0.7755, 0.1885, 0.261], ["O", 0.9616, 0.7581, 0.2254], ["O", 0.9544, 0.3769, 0.8919], ["O", 0.0709, 0.1339, 0.4353], ["Nb", 0.9952, 0.2188, 0.5654], ["O", 0.5242, 0.2, 0.824], ["Nb", 0.602, 0.4834, 0.4193], ["O", 0.1746, 0.9749, 0.6182], ["O", 0.6329, 0.8302, 0.0472], ["O", 0.843, 0.035, 0.0514], ["O", 0.687, 0.9813, 0.8865], ["O", 0.0385, 0.6602, 0.8729], ["O", 0.8031, 0.3056, 0.0731], ["O", 0.0941, 0.855, 0.4083], ["O", 0.4529, 0.4128, 0.408], ["O", 0.9008, 0.0001, 0.8333], ["O", 0.1371, 0.0104, 0.8888], ["Nb", 0.2408, 0.1323, 0.4572], ["Nb", 0.9222, 0.1649, 0.3201], ["Nb", 0.1628, 0.107, 0.7561], ["O", 0.3092, 0.5891, 0.3913], ["O", 0.6532, 0.0945, 0.4407], ["O", 0.1725, 0.211, 0.5999], ["O", 0.0048, 0.4424, 0.1255], ["O", 0.7526, 0.6842, 0.5919], ["O", 0.3897, 0.7976, 0.263], ["O", 0.8425, 0.7647, 0.9903], ["Nb", 0.048, 0.8773, 0.2596], ["Nb", 0.484, 0.5894, 0.8745], ["O", 0.1795, 0.5043, 0.769], ["O", 0.2806, 0.2571, 0.3861], ["Nb", 0.7033, 0.6895, 0.0389], ["O", 0.552, 0.6221, 0.0138], ["Ti", 0.3388, 0.9422, 0.2321], ["O", 0.5852, 0.3322, 0.0282], ["O", 0.3472, 0.3216, 0.7039], ["O", 0.9625, 0.0158, 0.2721], ["O", 0.516, 0.4419, 0.8297], ["O", 0.0406, 0.9293, 0.064]]}, "run_times": ["r²SCAN and HSE06 on the channel's crystal in our DFT code (8 atoms): 8 s on 16 vCPUs (Intel Xeon).", "melt and quench of the insulator on the channel with PET-MAD, 10 runs (265 atoms): 672 to 1,537 s each on 16 vCPUs (AMD EPYC, Intel Xeon).", "r²SCAN relaxation of the stack in our DFT code, 10 runs (361 atoms): 306 to 765 s each on 16 vCPUs (Intel Xeon).", "melt, quench and vibrations of the glass with PET-MAD, on its energy's gradient, 6 runs (102 atoms): 1,622 to 1,742 s each on 4 vCPUs (Intel Xeon).", "r²SCAN relaxation of the glass in our DFT code, 6 runs (102 atoms): 214 to 2,895 s each on 16 vCPUs (AMD EPYC, Intel Xeon).", "levels of the glass in our DFT code, once with HSE06 and twice with dielectric-dependent PBE0, 6 runs (102 atoms): 273 to 605 s each on 16 vCPUs (AMD EPYC, Intel Xeon)."]}